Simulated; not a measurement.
{"formula": "Ca3W3N5", "space_group": "P-1", "property": "relaxed structure and formation energy", "method": {"name": "r²SCAN", "program": "our DFT code", "known_error": "On compounds other than oxides and halides in our tests, it missed measured formation enthalpies by 0.06 eV per atom and volumes by 1.6% on average. Its competing phases and elements may have used any of our builds. Put on one zero, their energies agreed within 0.13 meV per atom in nine of ten, but about one magnetic run in fifty ended in another state."}, "notes": ["The values with spin–orbit coupling rest on a further run, with no atom moved. All the others leave it out. In our tests on six compounds, our DFT code and VASP differed by 0.01 eV per atom on average in the coupling's effect on the formation energy.", "The hull is built from a list of measured and predicted phases of these elements, in the same method. Most of those were relaxed by a learned potential and then loosely by DFT, which in a few left the potential's cell as it was.", "In our tests the cohesive energies of 22 transition metals missed by 0.4 eV per atom on average, and a compound carries its elements' errors in proportion.", "The states at the Fermi level are averaged over about 0.1 eV.", "A label such as Ca1 counts that element's sites, in the structure's order.", "The formation energy is relative to fcc Ca, bcc W and N₂ molecules.", "Our list of phases has no other structure of this formula, so none was compared."], "structure": {"cell": {"a": 5.674, "b": 8.168, "c": 8.205, "alpha": 109.64, "beta": 102.81, "gamma": 103.75}, "sites": [["Ca", "2i", 0.1488, 0.3729, 0.3886], ["Ca", "2i", 0.1732, 0.1762, 0.7095], ["Ca", "2i", 0.2634, 0.9387, 0.1154], ["W", "2i", 0.243, 0.5582, 0.129], ["W", "2i", 0.3899, 0.8077, 0.4634], ["W", "2i", 0.4511, 0.6366, 0.8536], ["N", "2i", 0.1029, 0.6019, 0.898], ["N", "2i", 0.2495, 0.0067, 0.4331], ["N", "2i", 0.3113, 0.7201, 0.6383], ["N", "2i", 0.2852, 0.1468, 0.9911], ["N", "2i", 0.4631, 0.4137, 0.6521]], "relaxed_in": "r²SCAN", "before_relaxation": {"source": "a calculated one from the Materials Project", "space_group": "P-1", "cell": {"a": 5.725, "b": 8.211, "c": 8.295, "alpha": 109.81, "beta": 102.78, "gamma": 103.56}, "sites": [["Ca", "2i", 0.1508, 0.3747, 0.3896], ["Ca", "2i", 0.1701, 0.1777, 0.711], ["Ca", "2i", 0.2946, 0.9446, 0.1211], ["W", "2i", 0.2402, 0.555, 0.128], ["W", "2i", 0.3915, 0.8073, 0.4627], ["W", "2i", 0.4434, 0.6358, 0.8487], ["N", "2i", 0.1042, 0.6041, 0.8997], ["N", "2i", 0.2489, 0.0061, 0.4325], ["N", "2i", 0.3125, 0.7182, 0.6368], ["N", "2i", 0.3152, 0.1407, 0.9832], ["N", "2i", 0.4632, 0.4123, 0.652]]}}, "values": {"formation_energy_eV_per_atom": -0.74, "energy_above_hull_meV_per_atom": 321, "cohesive_energy_eV_per_atom": 5.66, "band_gap_eV": 0.0, "states_at_fermi_level_per_eV_per_atom": 0.2, "unenhanced_sommerfeld_coefficient_mJ_per_K2_per_mol_of_atoms": 0.47, "density_g_per_cm3": 7.5, "volume_Å3_per_atom": 14.93, "magnetic_order": "none", "formation_energy_with_spin_orbit_eV_per_atom": -0.727, "band_gap_with_spin_orbit_eV": 0.0, "states_at_fermi_level_with_spin_orbit_per_eV_per_atom": 0.2, "dimensions_of_bonding": 3, "is_polar": false, "nearest_neighbours_Å": {"W–N": 1.84, "Ca–N": 2.25}, "neighbours": {"Ca1": "7 N (5 at 2.34 to 2.66 and 2 at 3.29 to 3.36 Å) and 3 W (1 at 3.07, 1 at 3.27 and 1 at 3.33 Å) [1 more N at 3.52 Å]", "Ca2": "4 N at 2.29 to 2.48 Å [CaN₄, with angles of 75 to 134°]", "Ca3": "6 N (3 at 2.25 to 2.52 and 3 at 2.88 to 3.04 Å)", "W1": "3 N (1 at 2.00 and 2 at 2.07 Å) and 4 W at 2.61 to 2.95 Å", "W2": "4 N at 1.90 to 2.19 Å and 2 W at 2.61 and 2.89 Å [WN₄, with angles of 89 to 148°]", "W3": "4 N at 1.84 to 2.16 Å and 2 W at 2.63 and 2.95 Å [WN₄, with angles of 86 to 128°]", "N1": "3 W (1 at 2.00, 1 at 2.06 and 1 at 2.07 Å) and 2 Ca at 2.52 and 2.57 Å", "N2": "2 W at 2.02 and 2.03 Å (91° apart) and 4 Ca (3 at 2.29 to 2.50 and 1 at 3.29 Å)", "N3": "2 W at 1.90 and 2.16 Å (146° apart) and 3 Ca (1 at 2.48, 1 at 2.66 and 1 at 2.92 Å)", "N4": "1 W at 1.84 Å and 4 Ca (2 at 2.25 to 2.37 and 2 at 2.88 to 3.04 Å)", "N5": "3 W (1 at 2.03, 1 at 2.07 and 1 at 2.19 Å) and 3 Ca (1 at 2.34, 1 at 2.48 and 1 at 2.63 Å)"}, "shortest_distances_of_other_pairs_Å": {"Ca–Ca": 3.23}, "lowest_mixture_of_other_formulas": [{"formula": "CaWN2", "space_group": "P6_3/mmc", "share_of_atoms": 0.545, "formation_energy_eV_per_atom": -1.093, "structure_is_from": "our own calculations"}, {"formula": "Ca3WN4", "space_group": "Pmn2_1", "share_of_atoms": 0.364, "formation_energy_eV_per_atom": -1.278, "structure_is_from": "OQMD"}, {"formula": "W", "share_of_atoms": 0.091}], "energy_above_that_mixture_meV_per_atom": 321}, "notes_on_the_results": {"notes": ["DFT reaches this structure both by itself and after a learned potential has taken the relaxation's first steps. No distortion of lower symmetry was looked for, except any that an order of spins or orbitals brings, so the crystal may be unstable against one.", "Through its 7 N, Ca1 shares faces with 1 Ca and 1 W, edges with 3 Ca and 5 W, and corners with 7 Ca and 4 W. Through its 4 N, Ca2 shares edges with 3 Ca and 1 W, and corners with 5 Ca (Ca–N–Ca 84 to 166°) and 6 W. Through its 6 N, Ca3 shares edges with 4 Ca and 3 W, and corners with 8 Ca (Ca–N–Ca 84 to 154°) and 4 W. Through its 3 N, W1 shares edges with 1 Ca and 1 W, and corners with 5 Ca and 4 W (W–N–W 76 to 152°). Through its 4 N, W2 shares a face with 1 Ca, edges with 3 Ca and 1 W, and corners with 6 Ca and 3 W (W–N–W 76 to 155°). Through its 4 N, W3 shares edges with 5 Ca, and corners with 3 Ca and 5 W (W–N–W 80 to 155°).", "No lower state came from starting with parallel spins."]}, "run_times": {"relaxation_and_ground_state": ["The learned potential PET-MAD, first guess at the structure, which DFT may not use (22 atoms): 24 s on 4 vCPUs (AMD EPYC).", "Our DFT code, r²SCAN single point, 6 runs (22 atoms): from 12 s (36 k-points, spin-polarised) to 29 s (324 k-points) on 16 vCPUs (AMD EPYC), summing to 2.0 min.", "Our DFT code, r²SCAN relaxation, 2 runs (22 atoms): 24 s (54 k-points, 8 steps) and 52 s (140 k-points, 13 steps) on 16 vCPUs (AMD EPYC).", "Our DFT code, r²SCAN single point with band energies (22 atoms, 175 k-points, bands at 427 k-points): 39 s on 16 vCPUs (AMD EPYC).", "Our DFT code, r²SCAN single point with density of states (22 atoms, 60 k-points, 480-point k-mesh for the density of states): 19 s on 16 vCPUs (AMD EPYC).", "Our DFT code, r²SCAN+SOC single point with density of states (22 atoms, 60 k-points, 480-point k-mesh for the density of states): 1.9 min on 16 vCPUs (AMD EPYC).", "Together these used 1.7 vCPU-hours."]}}